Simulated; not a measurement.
{"formula": "MgAl2TeS6", "space_group": "C2/c", "property": "Bader charges", "method": {"name": "r²SCAN, with Bader's analysis of the density", "program": "our DFT code", "known_error": "In our tests on over 100 crystals, our DFT code's and VASP's mean charges of an element differed by 0.01 e in the median, and by about 0.3 e at most, in perchlorates, where our DFT code's match a calculation with all the electrons."}, "notes": ["Sites are numbered by element in the order of the structure's list, and are given only where an element's atoms differ by 0.05 e or more.", "A Bader charge is not an oxidation state: in a salt it's usually smaller, and in an alloy it also counts how the atoms share the space.", "Our own script averages the atoms' charges, and gives any maximum of the density on a bond between two like atoms of a non-metal or metalloid to those atoms.", "The values leave out spin–orbit coupling.", "The remaining notes are on the crystal's structure and ground state.", "The gap in r²SCAN is typically 20 to 30% too narrow, by our tests."], "values": {"mean_charges_e": {"Mg": 1.7, "Al": 2.35, "Te": 1.35, "S": -1.29}, "charges_of_unlike_sites_e": {"S1": -1.18, "S2": -1.25, "S3": -1.45}, "mean_basin_volumes_Å3": {"Mg": 5.8, "Al": 5.3, "Te": 21.2, "S": 29.8}}, "structure": {"cell": {"a": 12.347, "b": 10.736, "c": 6.716, "beta": 103.91}, "sites": [["Mg", "4e", 0, 0.097, 0.25], ["Al", "8f", 0.1971, 0.4074, 0.248], ["Te", "4e", 0, 0.7339, 0.25], ["S", "8f", 0.1082, 0.0951, 0.6358], ["S", "8f", 0.1354, 0.2234, 0.112], ["S", "8f", 0.1393, 0.4331, 0.5367]], "relaxed_in": "r²SCAN", "starting_structure": "a calculated one from the Alexandria database"}, "ground_state": {"method": "r²SCAN", "program": "our DFT code", "energy_above_hull_meV_per_atom": 74, "magnetic_order": "none"}, "run_times": {"this_property": ["Our DFT code, r²SCAN single point with Bader charges (20 atoms, 105 k-points): 11 s on 16 vCPUs (AMD EPYC)."]}}